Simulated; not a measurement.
{"formula": "CsLa(CO3)2", "space_group": "C2/c", "property": "relaxed structure and formation energy", "method": {"name": "r²SCAN", "program": "dft", "known_error": "On oxides and halides in our tests, it missed measured formation enthalpies by 0.07 eV per atom and volumes by 1% on average. Its competing phases and elements may have used any of our builds. Put on one zero, their energies agreed within 0.13 meV per atom in nine of ten, but about one magnetic run in fifty ended in another state."}, "notes": ["A learned potential took the relaxation's first steps, and DFT finished it. No distortion of lower symmetry was looked for, except any that an order of spins or orbitals brings, so the crystal may be unstable against one.", "The hull is built from a list of measured and predicted phases of these elements, in the same method. Most of those were relaxed by a learned potential and then loosely by DFT, which in a few left the potential's cell as it was.", "A label such as O1 counts that element's sites, in the structure's order.", "The gap in r²SCAN is typically 20 to 30% too narrow, by our tests."], "values": {"formation_energy_eV_per_atom": -2.309, "energy_above_hull_meV_per_atom": 7, "cohesive_energy_eV_per_atom": 6.0, "band_gap_eV": 4.83, "gap_is_direct": true, "least_direct_gap_eV": 4.83, "density_g_per_cm3": 4.11, "volume_Å3_per_atom": 15.81, "magnetic_order": "none", "dimensions_of_bonding": 3, "is_polar": false, "nearest_neighbours_Å": {"C–O": 1.27, "La–O": 2.45, "Cs–O": 3.03}, "neighbours": {"Cs": "12 O at 3.03 to 3.58 Å and 4 C (2 at 3.37 and 2 at 3.39 Å) [2 more C at 3.70 Å]", "La": "8 O (2 at 2.45, 4 at 2.50 and 2 at 2.67 Å)", "C": "3 O (1 at 1.27, 1 at 1.28 and 1 at 1.30 Å) and 2 Cs at 3.37 and 3.39 Å", "O1": "1 C at 1.30 Å, 2 La at 2.50 and 2.67 Å and 1 Cs at 3.11 Å", "O2": "1 C at 1.27 Å, 1 La at 2.45 Å and 3 Cs (1 at 3.44, 1 at 3.55 and 1 at 3.58 Å)", "O3": "1 C at 1.28 Å, 1 La at 2.50 Å and 2 Cs at 3.03 and 3.10 Å"}, "lowest_mixture_of_other_formulas": [{"formula": "La2(CO3)3", "space_group": "I2_13", "share_of_atoms": 0.7, "formation_energy_eV_per_atom": -2.454, "structure_is_from": "our own calculations"}, {"formula": "Cs2CO3", "space_group": "P2_1/c", "share_of_atoms": 0.3, "formation_energy_eV_per_atom": -1.882, "structure_is_from": "the Materials Project"}], "energy_above_that_mixture_meV_per_atom": -27}, "structure": {"cell": {"a": 9.294, "b": 9.745, "c": 7.517, "beta": 111.71}, "sites": [["Cs", "4e", 0, 0.1088, 0.25], ["La", "4e", 0, 0.604, 0.25], ["C", "8f", 0.2236, 0.3809, 0.2483], ["O", "8f", 0.0896, 0.3838, 0.1069], ["O", "8f", 0.1775, 0.2123, 0.7398], ["O", "8f", 0.2499, 0.0246, 0.6247]], "relaxed_in": "r²SCAN", "before_relaxation": {"source": "a calculated one from the Alexandria database", "space_group": "C2/c", "cell": {"a": 9.333, "b": 9.837, "c": 7.676, "beta": 112.13}, "sites": [["Cs", "4e", 0, 0.1094, 0.25], ["La", "4e", 0, 0.6009, 0.25], ["C", "8f", 0.2243, 0.3782, 0.2434], ["O", "8f", 0.0893, 0.3837, 0.1019], ["O", "8f", 0.1776, 0.2162, 0.7448], ["O", "8f", 0.2484, 0.028, 0.6293]]}}, "notes_on_the_results": {"notes": ["Through its 8 O, La shares edges with 2 La and 2 C, and corners with 4 C. Through its 3 O, C shares an edge with 1 La, and corners with 2 La. That count leaves out Cs.", "The formation energy is relative to bcc Cs, double hcp La, graphite and O₂ molecules.", "The crystal lies 7 meV per atom above another structure of this formula, one built by analogy with a form of CsPrC₂O₆, in space group P-1. That structure has a formation energy of −2.316 eV per atom and 15.4 Å³ per atom, and is listed with 40 atoms in its primitive cell. On its own mesh of k-points, that structure's gap is 5.1 eV in r²SCAN.", "The relaxed crystal is itself among the listed phases, one from Alexandria.", "No moments survive from a start with parallel spins.", "The band gap is direct, at the zone-boundary point k = (0, 1, 0). Here k is in the reciprocal axes of the conventional cell."]}, "run_times": {"relaxation_and_ground_state": ["The learned potential PET-MAD, first guess at the structure, which DFT may not use (20 atoms): 22 s on 4 vCPUs (AMD EPYC).", "r²SCAN single point, 2 runs (20 atoms): 14 s (144 k-points) and 18 s (36 k-points, spin-polarised) on 4 vCPUs.", "r²SCAN relaxation (20 atoms, 36 k-points, 6 steps): 27 s on 4 vCPUs (Intel Xeon Platinum 8488C).", "r²SCAN single point with band energies (20 atoms, 36 k-points, bands at 75 k-points): 11 s on 16 vCPUs (AMD EPYC).", "r²SCAN single point with band energies (20 atoms, 36 k-points, bands at 5 k-points): 10 s on 4 vCPUs (AMD EPYC).", "Together these used 9.0 vCPU-minutes."]}}